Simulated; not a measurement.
{"formula": "ZnP2", "space_group": "Pna2_1", "property": "piezoelectric response", "method": {"name": "r²SCAN, from the Berry phases and stresses of strained cells, the Born charges and the vibrations at Γ, at 0 K", "program": "dft", "known_error": "In our tests of r²SCAN on three crystals like wurtzite, d₃₃ was 2 to 20% from the measured one, and a soft crystal's coefficients, or those whose electrons' and atoms' parts largely cancel, can be much further off."}, "notes": ["The coefficients are the independent ones of one domain, in Voigt's notation, with x along a and y in the plane of a and b. e is for a held strain, and d for a free crystal.", "The remaining notes are on the crystal's structure and ground state.", "The gap in r²SCAN is typically 20 to 30% too narrow, by our tests."], "caution": "Some of these results are doubtful; see the notes after them.", "values": {"largest_longitudinal_e_C_per_m2": 0.04, "largest_longitudinal_d_pC_per_N": 0.3, "largest_shear_d_pC_per_N": 0.6, "size_of_hydrostatic_d_pC_per_N": 0.5, "largest_longitudinal_g_mV_m_per_N": 3.9, "largest_thickness_coupling_k2_percent": 0.0, "largest_shear_thickness_coupling_k2_percent": 0.0, "largest_clamped_film_e31f_C_per_m2": 0.07, "largest_harvesting_figure_GPa": 0.0, "e_C_per_m2": {"e15": 0.02, "e24": -0.02, "e31": -0.07, "e32": -0.05, "e33": 0.0}, "d_pC_per_N": {"d15": 0.4, "d24": -0.3, "d31": -0.5, "d32": -0.3, "d33": 0.3}, "elastic_constants_GPa": {"C11": 136, "C12": 49.1, "C13": 49.0, "C22": 129, "C23": 55.7, "C33": 124, "C44": 66.7, "C55": 49.2, "C66": 48.8}}, "structure": {"cell": {"a": 9.228, "b": 5.108, "c": 5.005}, "sites": [["Zn", "4a", 0.1481, 0.0969, 0], ["P", "4a", 0.0034, 0.7414, 0.156], ["P", "4a", 0.132, 0.4306, 0.3354]], "relaxed_in": "r²SCAN", "starting_structure": "a calculated one from the Alexandria database"}, "ground_state": {"method": "r²SCAN", "program": "dft", "energy_above_hull_meV_per_atom": 0, "magnetic_order": "none"}, "notes_on_the_results": {"notes": ["The longitudinal e is largest in size along (x, y, z) = (0.00, 0.82, 0.58), at −0.04 C/m². Of that, −0.22 comes from the electrons with the atoms held, and +0.18 from the atoms' shifts.", "A plate's most nearly longitudinal thickness vibration has a coupling k² of under 0.1%, however the plate is cut. A shear thickness vibration's k² is under 0.1% in any cut.", "In a film that its substrate holds in the plane, the transverse coefficient e₃₁,f, which is the charge on its faces for a stretch in the plane, is up to 0.07 C/m² in size, with the film's normal along c. With that normal, e₃₁,f is −0.07 C/m² for a stretch along (x, y, z) = (1.00, 0.00, 0.00), against −0.05 for one across that. Of the −0.07, +0.14 comes from the electrons with the atoms held, and −0.21 from the atoms' shifts, to which the vibration at 283 cm⁻¹ (78% P and 22% Zn, by kinetic energy) gives −0.20. The harvesting figure e₃₁,f²/ε is under 0.1 GPa.", "In size, the largest longitudinal d is 0.3 pC/N, along c. The largest voltage coefficient g of a plate with electrodes on its faces, which is d over the free crystal's permittivity, both along its normal, is 3.9 mV m/N, along c. The largest shear coefficient of any cut is 0.6 pC/N in size, with the field along (x, y, z) = (0.68, 0.00, 0.73), and the shear in a plane that contains the field. The hydrostatic coefficient, which is the polarisation that an equal pressure on all sides gives, is 0.5 pC/N in size. For a field along the polar axis, in whichever sense gives the larger result, the least of the three principal strain coefficients is −0.3 pC/N. That is no further from zero than its error of 0.8 pC/N, so its sign isn't settled.", "No total e here reaches 0.1 C/m², and two programs' values can differ by 0.02 C/m², so e and the figures that follow from it are rough."]}, "run_times": {"this_property": ["r²SCAN DFPT Γ-point phonons, permittivity and Born charges with their ground state (12 atoms, 64 k-points, further k-points of its own for the field's response): 78 s on 16 vCPUs (AMD EPYC).", "r²SCAN single point with Berry-phase polarisation, 7 runs (12 atoms, 75 k-points): 29 to 47 s each on 4 vCPUs (AMD EPYC), summing to 4.9 min.", "Together these used 40 vCPU-minutes."]}}